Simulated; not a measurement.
{"formula": "C34H22N2S6", "space_group": "P-1", "property": "refractive index and optical absorption", "method": {"name": "r²SCAN+rVV10 by independent particles, moved to HSE06's gap, without excitons, local fields, phonons or spin–orbit coupling", "program": "dft", "known_error": "In our tests on three crystals of molecules or rare-gas atoms the refractive index was 6 to 9% too high, partly because their relaxed cells are denser than the measured ones."}, "notes": ["Local fields, which are strong in a molecule or a molecular ion, would lower the index most along its bonds, and can halve the birefringence.", "The onsets rest on HSE06's gap, which is too narrow in such crystals, and leave out excitons, which lower a real edge and so take back much of that error, or reverse it. In our two tests, that gap lay 0.3 and 0.4 eV above the measured edge of absorption."], "caution": "The crystal's structure or ground state is in some doubt; see the notes after the results.", "structure": {"cell": {"a": 7.054, "b": 9.353, "c": 11.448, "alpha": 67.94, "beta": 74.75, "gamma": 77.1}, "sites": [["C", "2i", 0.0393, 0.4874, 0.3314], ["C", "2i", 0.0393, 0.9938, 0.3736], ["C", "2i", 0.0517, 0.0811, 0.7847], ["C", "2i", 0.0635, 0.5178, 0.4412], ["C", "2i", 0.0784, 0.9877, 0.2474], ["C", "2i", 0.1143, 0.6509, 0.011], ["C", "2i", 0.1272, 0.0684, 0.5351], ["C", "2i", 0.167, 0.0614, 0.409], ["C", "2i", 0.2117, 0.1424, 0.6963], ["C", "2i", 0.2101, 0.5095, 0.1063], ["C", "2i", 0.2484, 0.0475, 0.1591], ["C", "2i", 0.2535, 0.1378, 0.5696], ["C", "2i", 0.3309, 0.5986, 0.2478], ["C", "2i", 0.3344, 0.1222, 0.3182], ["C", "2i", 0.3724, 0.1116, 0.1937], ["C", "2i", 0.4189, 0.1988, 0.4766], ["C", "2i", 0.4583, 0.1908, 0.3553], ["H", "2i", 0.0447, 0.3258, 0.9524], ["H", "2i", 0.0212, 0.086, 0.8813], ["H", "2i", 0.1354, 0.6297, 0.9206], ["H", "2i", 0.1411, 0.4066, 0.129], ["H", "2i", 0.1818, 0.754, 0.9912], ["H", "2i", 0.2803, 0.0407, 0.063], ["H", "2i", 0.3092, 0.1952, 0.7226], ["H", "2i", 0.368, 0.4839, 0.0695], ["H", "2i", 0.4121, 0.7645, 0.7143], ["H", "2i", 0.5017, 0.157, 0.1248], ["H", "2i", 0.5166, 0.2501, 0.5039], ["N", "2i", 0.1933, 0.5321, 0.2285], ["S", "2i", 0.1473, 0.5887, 0.6728], ["S", "2i", 0.2762, 0.6033, 0.4046], ["S", "2i", 0.4721, 0.3353, 0.8572]], "relaxed_in": "r²SCAN+rVV10", "starting_structure": "a measured one from the Crystallography Open Database"}, "values": {"refractive_index_at_long_wavelengths": 2.33, "electronic_permittivity": 5.61, "refractive_index_at_589_nm": 1.61, "refractive_index_at_589_nm_by_polarisation": {"at 32° from c": 0.79, "at 53° from a": 1.55, "at 36° from b": 2.5}, "birefringence_at_long_wavelengths": 1.066, "birefringence_at_589_nm": 1.705, "abbe_number": null, "onset_of_direct_absorption_at_1_per_μm_eV": 1.09, "onset_above_band_gap_eV": 0.17, "onset_of_direct_absorption_at_10_per_μm_eV": 1.63, "direct_absorption_at_589_nm_per_μm": 19, "efficiency_of_an_ideal_solar_cell_0.5_μm_thick_by_direct_absorption_percent": 23.8}, "ground_state": {"method": "r²SCAN+rVV10", "program": "dft", "energy_above_hull_meV_per_atom": 147, "magnetic_order": "none"}, "notes_on_the_results": {"notes": ["Every transition is moved up by 0.39 eV, which makes the least direct gap 1.09 eV, as in HSE06. The band gap in HSE06 is 0.92 eV, and without phonons nothing is absorbed between the two.", "The transition across r²SCAN+rVV10's least direct gap, at Γ, is weak: its Kane energy 2|p|²/m is 0.13 eV, as a mean over polarisations. The first transition at that point whose mean Kane energy is 1 eV or more lies 2.07 eV higher.", "Some polarisation reaches 1 per μm at 1.09 eV, and at 1.30 eV all of them do, a spread of 0.21 eV. The first polarisation lies at 33° from a and the last at 36° from b, 86° apart.", "Up to 8 eV, the mean ε₂, smoothed by 0.1 eV, has peaks of 4.6 at 1.9 eV, 9.8 at 3.4 eV, 1.4 at 4.4 eV and 5.6 at 6.0 eV.", "Light of 589 nm lies above the direct gap, so the index there is the real part of a complex one, which we haven't tested and which can change fast with the wavelength. The mean index doesn't rise from 656 nm to 486, where it is 2.30 and 2.06, so it has no Abbe number.", "The mean indices, the absorption, its onsets and the efficiency are from n and k averaged over the three principal polarisations, whose permittivities are the eigenvalues of the complex tensor. The electronic permittivity is the mean of those eigenvalues in the static limit, and so needn't be the mean index squared. At 589 nm the three polarisations have indices of 0.81, 1.54 and 2.47, and coefficients 4πk/λ of 50, 1.5 and 6.5 per μm. The principal polarisations aren't all linear here, so their indices differ from those of linear ones, which give the birefringence. The onsets that are given for single polarisations are for linear ones, which needn't be these. Where the polarisations differ much, a real film or powder can be far from their mean, depending on its grains' size and orientation. For the first polarisation, ε₁ is negative, and a flat face would reflect 63% of the light, so the coefficient says how fast light dies away inside the crystal, and not how much of a beam is absorbed. Strong transitions at lower photon energies push at least one polarisation's ε₁ near or below zero there. Local fields and those transitions' lifetimes would move and weaken that resonance, so the values at this wavelength are only rough.", "Sunlight (AM1.5G) offers 52.1 mA/cm² above the band gap of 0.92 eV, of which a film 500 nm thick on a mirror, with no reflection at its front, absorbs 41.1 by direct transitions. With only the radiative loss of a perfect absorber with that gap, a film's efficiency would be 23.8%.", "The remaining notes are on the crystal's structure and ground state.", "Its volume ends 5% smaller than in the measured structure from which it began. The calculation leaves out thermal and zero-point expansion.", "In our tests on crystals of molecules, so narrow a gap in r²SCAN+rVV10 was typically 25 to 40% narrower than HSE06's, which may itself be too narrow."]}, "run_times": {"this_property": ["HSE06 single point with band energies (64 atoms, 18 k-points, bands at 6 k-points): 63 s on 32 vCPUs (Intel Xeon).", "r²SCAN+rVV10 single point with independent-particle optics (64 atoms, 60 k-points, 261 bands, k·p interpolation between the k-points): 1.9 min on 16 vCPUs (Intel Xeon).", "r²SCAN+rVV10 single point with independent-particle optics (64 atoms, 60 k-points, 1 k-point for the optics, 77 empty bands): 95 s on 16 vCPUs (Intel Xeon).", "Together these used 90 vCPU-minutes."]}}